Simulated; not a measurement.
{"formula": "K2InGaO4", "space_group": "I-4", "property": "refractive index and optical absorption", "method": {"name": "r²SCAN by independent particles, moved to HSE06's gap, without excitons, local fields, phonons or spin–orbit coupling", "program": "dft", "known_error": "In our tests on 54 crystals with direct gaps over 1.2 eV, it missed the refractive index measured below the gap by 3% on average, while Abbe numbers were about a quarter too high, and absorption near the edge was often only half the measured."}, "notes": ["The onsets share the error of HSE06's gap. In our tests on 31 oxides and halides of Zn, Cd, Ga, In, Ge, Sn or Sb, HSE06's gap was nearly always narrower than the measured one, by 0.55 eV on average.", "The remaining notes are on the crystal's structure and ground state.", "The gap in r²SCAN is typically 20 to 30% too narrow, by our tests."], "structure": {"cell": {"a": 5.836, "c": 7.728}, "sites": [["K", "2a", 0, 0, 0], ["K", "2c", 0, 0.5, 0.25], ["In", "2b", 0, 0, 0.5], ["Ga", "2d", 0, 0.5, 0.75], ["O", "8g", 0.1487, 0.2686, 0.6301]], "relaxed_in": "r²SCAN", "starting_structure": "a calculated one from the Alexandria database"}, "values": {"refractive_index_at_long_wavelengths": 1.74, "electronic_permittivity": 3.02, "refractive_index_at_589_nm": 1.77, "refractive_index_at_589_nm_by_polarisation": {"across c": 1.79, "along c": 1.75}, "birefringence_at_long_wavelengths": 0.037, "birefringence_at_589_nm": 0.035, "abbe_number": 26, "onset_of_direct_absorption_at_1_per_μm_eV": 3.86, "onset_above_band_gap_eV": 0.04, "onset_of_direct_absorption_at_10_per_μm_eV": 4.5, "direct_absorption_at_589_nm_per_μm": 0, "efficiency_of_an_ideal_solar_cell_0.5_μm_thick_by_direct_absorption_percent": 0.1}, "ground_state": {"method": "r²SCAN", "program": "dft", "energy_above_hull_meV_per_atom": 58, "magnetic_order": "none"}, "notes_on_the_results": {"notes": ["Every transition is moved up by 0.99 eV, which makes the least direct gap 3.83 eV, as in HSE06. That is also its band gap.", "The transition across r²SCAN's least direct gap, at Γ, is allowed: its Kane energy 2|p|²/m is 1.74 eV, as a mean over polarisations (0.00 across c and 5.2 along c).", "Some polarisation reaches 1 per μm at 3.83 eV, and at 4.16 eV all of them do, a spread of 0.33 eV. By axis, it is first reached at 4.16 eV across c and 3.83 eV along c.", "Up to 11 eV, the mean ε₂, smoothed by 0.1 eV, has peaks of 2.4 at 6.3 eV, 2.9 at 8.8 eV and 2.5 at 9.8 eV."]}, "run_times": {"this_property": ["HSE06 single point (8 atoms, 4×4×4 k-mesh): 5 s on 16 vCPUs (AMD EPYC).", "r²SCAN single point with independent-particle optics (8 atoms, 5×5×5 k-mesh, 62 bands, k·p interpolation between the k-points): 34 s on 4 vCPUs (Intel Xeon).", "r²SCAN single point with independent-particle optics (8 atoms, 5×5×5 k-mesh, 1 k-point for the optics, 15 empty bands): 15 s on 4 vCPUs (Intel Xeon).", "Together these used 4.6 vCPU-minutes."]}}